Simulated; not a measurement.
{"material": "Pm-3n V₃Sn(100) on Pm-3m YMg(100)", "family": "joints between two conductors", "design": {"substrate": "YMg", "film": "V3Sn", "fit": 1}, "method": "One abrupt interface between two stoichiometric slabs in vacuum, at 0 K, with the film strained to the substrate. Indices are on the axes of each space group's standard setting. Each crystal was relaxed beforehand in r²SCAN+rVV10 in VASP. The learned potential PET-MAD ranked its faces and endings, and with D3 chose the arrangement, and but for magnetic metals and some other magnets set the film's thinning and inner displacements and each slab's far face, which DFT holds as they are. r²SCAN+rVV10 in our DFT code (PAW, 480 eV, dipole correction) relaxed up to 6 Å on each side of the interface, and the same atoms of each slab alone, for up to three pairs of endings. The values are those of the pair with the highest work of separation less the cost of its two cuts, which is the potential's less what the bare slabs gain in DFT.", "check_against_measurements": {"summary": "The works were compared with published values for 30 pairs. The 6 pairs of solid elements, whose values rest on estimated surface energies, were 0.27 J/m² off (root mean square), but the 24 of a metal on a carbide, nitride or boride, mostly measured as liquid drops and then raised by 28% (the median by which the solid metals' calculated surface energies exceed their liquids' measured surface tensions), were 1.3 J/m² too high on average, and their differences hardly beat predicting none (1.15 against 1.26 J/m²). The work functions of 41 faces, nearly all of elements, were 0.31 eV off, and 0.11 eV too low on average. Works between other compounds, and the distance, are unchecked. About a fifth of the library was added after this comparison: most of its magnets, ordered alloys and semimetals, every crystal of over 24 atoms, and those with Pr, Nd or a noble gas.", "properties": {"work of separation": {"bar": "missed, with an error in a change of 1.18 J/m², against a bar of 0.45 and 1.44 for predicting no change", "least_change_taken_as_resolved": "1.45 J/m²"}, "contact potential": {"bar": "missed, with an error in a change of 0.41 eV, against a bar of 0.30 and 0.82 for predicting no change", "least_change_taken_as_resolved": "0.45 eV"}}}, "warnings": ["Nothing tests how far the two crystals would react in time, or whether this interface could be grown. Other faces, endings or oxygen contents can give very different values."], "caution": "Some of these results are doubtful; see the notes after them.", "substrate": {"formula": "YMg", "space_group": "Pm-3m", "lattice_lengths_A": [3.802, 3.802, 3.802], "face": "(100)", "cells_in_the_ending": 1, "outer_planes_before_relaxing": "Y, Mg at 1.9 Å", "on_the_relaxed_bare_face": "each element's outermost atom lies at a depth of 0.0 Å for Y and 1.8 Å for Mg", "bare_work_function_eV": 3.03}, "film": {"formula": "V3Sn", "space_group": "Pm-3n", "lattice_lengths_A": [4.928, 4.928, 4.928], "face": "(100)", "cells_in_the_ending": 1, "outer_planes_before_relaxing": "V, V₂Sn at 1.2 Å, V at 2.5 Å", "on_the_relaxed_bare_face": "each element's outermost atom lies at a depth of 0.0 Å for V and 0.8 Å for Sn", "note": "The lattice lengths are the unstrained crystal's, and the bare levels the strained film's.", "bare_work_function_eV": 3.66}, "fit": "5 cells of V₃Sn(100) on 8 of YMg(100), with [02-1] along [011], in 115.7 Å² and 164 atoms; the film is strained by −2.4% and −2.4% in the plane and +2.4% along its normal", "values": {"work_of_separation_J_per_m2": 2.66, "shortest_distance_across_A": 2.65, "contact_potential_eV": 0.63}, "standard_errors": {}, "definitions": {"work_of_separation_J_per_m2": "The energy to part the interface into two relaxed slabs, with the film still strained.", "shortest_distance_across_A": "The shortest distance between an atom of the substrate and one of the film.", "contact_potential_eV": "The film's work function less the substrate's, on the bare faces that join."}, "search": ["the learned potential PET-MAD, with D3's dispersion, relaxed 32 placings of 4 pairs of endings, and has a work of separation of 2.95 J/m² for this one", "YMg ends, before relaxing and in one cell of its face, in Y, Mg at 1.9 Å", "V₃Sn ends, before relaxing and in one cell of its face, in V, V₂Sn at 1.2 Å, V at 2.5 Å"], "other_endings": ["in the same DFT with V₃Sn ending in V₂Sn, V at 1.2 Å, V₂Sn at 2.5 Å, which ranks 0.12 J/m² behind: contact potential +1.42 eV and work of separation 2.52 J/m², with a bare work function of 4.45 eV for V₃Sn and V–Y nearest across (its joined cell's furthest atom, of Y, moved 1.10 Å)", "in the same DFT with YMg ending in Mg, Y at 1.9 Å, which ranks 0.57 J/m² behind: contact potential +0.06 eV and work of separation 2.08 J/m², with a bare work function of 3.59 eV for YMg and V–Mg nearest across (its joined cell's furthest atom, of V, moved 2.00 Å; less sure, for a rearranged joined cell)"], "bonding": "shortest distance across 2.65 Å (V–Y, the film's atom first); contacts within 1.17 times their covalent radii and 0.7 Å of both atoms' shortest: V–Y 22.5 per nm² at 2.65–3.45 Å, Sn–Y 6.9 per nm² at 3.03–3.64 Å", "structure": {"cell_A": [[7.605, 7.605, 0.0], [-7.605, 7.605, 0.0], [0.0, 0.0, 40.32]], "symbols": "Mg Y Mg Y Mg Y Mg Y Mg Y Mg Y Mg Y Mg Y Mg Y Mg Y Mg Y Mg Y Mg Y Mg Y Mg Y Mg Y Mg Y Mg Y Mg Y Mg Y Mg Y Mg Y Mg Y Mg Y Mg Y Mg Y Mg Y Mg Y Mg Y Mg Y Mg Y Mg Y V V Sn V V V Sn V V V Sn V V V Sn V V V Sn V V V Sn V V V Sn V V V Sn V V V Sn V V V Sn V V V Sn V V V Sn V V V Sn V V V Sn V V V Sn V V V Sn V V V Sn V V V Sn V V V Sn V V V Sn V V V Sn V V V Sn V V V Sn V V V Sn V V V Sn V", "substrate_atoms": 64, "positions_from_the_learned_potential_A": [[-1.9, 5.7, 6.99], [3.8, 11.41, 8.94], [-1.9, 5.7, 10.85], [-3.8, 3.8, 12.72], [-1.9, 5.7, 14.62], [3.72, 11.43, 16.53], [-2.05, 5.77, 18.49], [3.47, 11.54, 20.13], [-1.9, 9.51, 6.99], [-3.8, 7.6, 8.94], [-1.9, 9.51, 10.85], [-3.8, 7.6, 12.72], [-1.9, 9.51, 14.62], [-3.81, 7.68, 16.54], [-1.75, 9.44, 18.49], [-3.79, 7.99, 20.5], [-5.7, 9.51, 6.99], [7.6, 7.6, 8.94], [-5.7, 9.51, 10.85], [0.0, 0.0, 12.72], [1.9, 1.9, 14.62], [0.05, 0.1, 16.47], [1.82, 2.11, 18.62], [7.32, 7.49, 20.43], [1.9, 5.7, 6.99], [-0.0, 3.8, 8.94], [1.9, 5.7, 10.85], [0.0, 3.8, 12.72], [1.9, 5.7, 14.62], [-0.03, 3.86, 16.53], [1.98, 5.49, 18.62], [-0.63, 3.53, 20.44], [1.9, 9.51, 6.99], [-0.0, 7.6, 8.94], [1.9, 9.51, 10.85], [0.0, 7.6, 12.72], [1.9, 9.51, 14.62], [0.0, 7.54, 16.54], [1.96, 9.2, 18.5], [-0.0, 7.22, 20.5], [1.9, 13.31, 6.99], [-0.0, 11.41, 8.94], [-5.7, 5.7, 10.85], [-0.0, 11.41, 12.72], [1.9, 13.31, 14.62], [0.08, 11.38, 16.53], [-5.75, 6.01, 18.5], [0.33, 11.27, 20.13], [-1.9, 13.31, 6.99], [3.8, 3.8, 8.94], [-1.9, 13.31, 10.85], [3.8, 3.8, 12.72], [5.7, 5.7, 14.62], [-3.78, 11.35, 16.53], [-1.81, 13.38, 18.18], [-3.18, 11.67, 20.43], [5.7, 9.51, 6.99], [3.8, 7.6, 8.94], [-1.9, 1.9, 10.85], [3.8, 7.6, 12.72], [-1.9, 1.9, 14.62], [3.75, 7.5, 16.46], [5.61, 9.43, 18.18], [4.09, 7.71, 20.43], [2.37, 12.79, 33.06], [1.45, 10.03, 33.07], [4.19, 10.66, 33.33], [-2.65, 5.33, 31.93], [3.11, 11.01, 30.69], [-2.33, 2.69, 30.7], [-4.94, 6.09, 30.56], [-2.65, 5.33, 29.41], [2.31, 12.6, 28.14], [1.52, 10.23, 28.14], [4.2, 10.65, 28.14], [-2.61, 5.32, 26.9], [3.11, 10.99, 25.59], [-2.3, 2.67, 25.59], [-4.9, 6.06, 25.73], [-2.6, 5.23, 24.34], [2.48, 12.49, 23.3], [1.34, 10.33, 23.29], [4.25, 10.45, 22.89], [-2.58, 5.3, 22.02], [-0.68, 3.67, 33.06], [6.01, 8.51, 33.07], [1.14, 1.53, 33.33], [1.91, 3.81, 31.93], [0.07, 1.89, 30.69], [-5.37, 8.77, 30.7], [-0.37, 4.57, 30.56], [1.91, 3.81, 29.41], [-0.73, 3.47, 28.14], [6.08, 8.71, 28.14], [1.15, 1.53, 28.14], [1.91, 3.81, 26.9], [0.09, 1.87, 25.55], [-5.37, 8.74, 25.56], [-0.33, 4.57, 25.68], [1.91, 3.81, 24.23], [-0.66, 3.3, 23.36], [6.13, 8.54, 23.18], [1.25, 1.37, 22.75], [1.9, 3.82, 21.94], [0.84, 8.23, 33.06], [-0.07, 5.47, 33.07], [2.67, 6.09, 33.33], [3.43, 8.37, 31.93], [1.59, 6.45, 30.69], [3.75, 5.73, 30.7], [1.15, 9.13, 30.56], [3.43, 8.37, 29.41], [0.79, 8.03, 28.14], [-0.0, 5.67, 28.14], [2.67, 6.09, 28.14], [3.42, 8.38, 26.88], [1.59, 6.48, 25.57], [3.74, 5.75, 25.54], [1.12, 9.17, 25.73], [3.37, 8.36, 24.34], [0.65, 8.06, 23.39], [-0.09, 5.48, 23.09], [2.57, 6.25, 22.77], [2.06, 9.01, 21.79], [5.41, 6.71, 33.06], [-3.12, 11.55, 33.07], [-0.38, 12.18, 33.33], [0.39, 14.46, 31.93], [-1.45, 12.53, 30.69], [0.71, 11.81, 30.7], [5.71, 7.61, 30.56], [0.39, 14.46, 29.41], [5.35, 6.51, 28.14], [-3.04, 11.75, 28.14], [-0.37, 12.17, 28.14], [0.4, 14.45, 26.88], [-1.48, 12.55, 25.59], [0.71, 11.84, 25.59], [5.71, 7.61, 25.69], [0.46, 14.48, 24.33], [5.3, 6.67, 23.19], [-3.13, 11.92, 23.35], [-0.43, 12.37, 22.9], [-5.85, 6.2, 21.8], [-3.72, 9.75, 33.06], [-4.64, 6.99, 33.07], [-1.9, 7.61, 33.33], [-1.13, 9.89, 31.93], [-2.97, 7.97, 30.69], [-0.81, 7.25, 30.7], [-3.42, 10.65, 30.56], [-1.13, 9.89, 29.41], [-3.78, 9.55, 28.14], [-4.57, 7.19, 28.14], [-1.89, 7.61, 28.14], [-1.17, 9.91, 26.9], [-3.0, 7.99, 25.64], [-0.78, 7.23, 25.65], [-3.45, 10.66, 25.68], [-1.18, 9.98, 24.34], [-3.69, 9.73, 23.11], [-4.44, 7.16, 23.39], [-1.89, 7.6, 23.07], [-1.22, 9.91, 22.03]], "relaxed_positions_A": [[-1.9, 5.7, 6.99], [3.8, 11.41, 8.94], [-1.9, 5.7, 10.85], [-3.8, 3.8, 12.72], [-1.9, 5.7, 14.62], [3.75, 11.43, 16.55], [-2.0, 5.75, 18.54], [3.59, 11.51, 20.35], [-1.9, 9.51, 6.99], [-3.8, 7.6, 8.94], [-1.9, 9.51, 10.85], [-3.8, 7.6, 12.72], [-1.9, 9.51, 14.62], [-3.79, 7.64, 16.54], [-1.8, 9.46, 18.54], [-3.85, 7.9, 20.53], [-5.7, 9.51, 6.99], [7.6, 7.6, 8.94], [-5.7, 9.51, 10.85], [0.0, 0.0, 12.72], [1.9, 1.9, 14.62], [0.03, 0.07, 16.49], [1.89, 1.96, 18.41], [7.36, 7.59, 20.38], [1.9, 5.7, 6.99], [-0.0, 3.8, 8.94], [1.9, 5.7, 10.85], [0.0, 3.8, 12.72], [1.9, 5.7, 14.62], [-0.04, 3.86, 16.49], [1.92, 5.64, 18.41], [-0.25, 3.65, 20.28], [1.9, 9.51, 6.99], [-0.0, 7.6, 8.94], [1.9, 9.51, 10.85], [0.0, 7.6, 12.72], [1.9, 9.51, 14.62], [-0.01, 7.57, 16.54], [1.95, 9.3, 18.54], [0.06, 7.32, 20.53], [1.9, 13.31, 6.99], [-0.0, 11.41, 8.94], [-5.7, 5.7, 10.85], [0.0, 11.41, 12.72], [1.9, 13.31, 14.62], [0.06, 11.39, 16.55], [-5.74, 5.91, 18.54], [0.22, 11.31, 20.35], [-1.9, 13.31, 6.99], [3.8, 3.8, 8.94], [-1.9, 13.31, 10.85], [3.8, 3.8, 12.72], [5.7, 5.7, 14.62], [-3.77, 11.35, 16.49], [-1.82, 13.31, 18.24], [-3.55, 11.56, 20.28], [5.7, 9.51, 6.99], [3.8, 7.6, 8.94], [-1.9, 1.9, 10.85], [3.8, 7.6, 12.72], [-1.9, 1.9, 14.62], [3.78, 7.53, 16.49], [5.62, 9.51, 18.24], [4.06, 7.63, 20.38], [2.36, 12.79, 33.13], [1.44, 10.03, 33.14], [4.18, 10.65, 33.39], [-2.66, 5.33, 32.0], [3.11, 11.01, 30.76], [-2.34, 2.68, 30.77], [-4.94, 6.08, 30.63], [-2.66, 5.33, 29.48], [2.3, 12.59, 28.2], [1.51, 10.22, 28.2], [4.19, 10.65, 28.2], [-2.58, 5.3, 26.97], [3.09, 10.98, 25.7], [-2.3, 2.67, 25.7], [-4.88, 6.06, 25.79], [-2.6, 5.28, 24.41], [2.37, 12.51, 23.36], [1.45, 10.3, 23.36], [4.21, 10.55, 23.16], [-2.12, 5.16, 22.05], [-0.68, 3.66, 33.13], [6.0, 8.51, 33.14], [1.14, 1.52, 33.39], [1.9, 3.8, 32.0], [0.06, 1.88, 30.76], [-5.38, 8.76, 30.77], [-0.38, 4.56, 30.63], [1.9, 3.8, 29.48], [-0.74, 3.46, 28.2], [6.08, 8.7, 28.2], [1.15, 1.52, 28.2], [1.91, 3.8, 26.97], [0.11, 1.84, 25.59], [-5.35, 8.73, 25.66], [-0.33, 4.53, 25.7], [1.91, 3.8, 24.28], [-0.72, 3.29, 23.28], [6.07, 8.58, 23.24], [1.21, 1.35, 22.9], [1.9, 3.8, 22.15], [0.84, 8.22, 33.13], [-0.08, 5.46, 33.14], [2.66, 6.09, 33.39], [3.42, 8.37, 32.0], [1.59, 6.44, 30.76], [3.75, 5.72, 30.77], [1.14, 9.12, 30.63], [3.43, 8.37, 29.48], [0.78, 8.03, 28.2], [-0.01, 5.66, 28.2], [2.67, 6.08, 28.2], [3.4, 8.38, 26.94], [1.56, 6.49, 25.66], [3.71, 5.77, 25.59], [1.09, 9.16, 25.79], [3.39, 8.35, 24.45], [0.71, 8.11, 23.39], [-0.06, 5.55, 23.15], [2.6, 6.25, 22.9], [2.33, 8.88, 21.94], [5.4, 6.7, 33.13], [-3.12, 11.55, 33.14], [-0.38, 12.17, 33.39], [0.38, 14.45, 32.0], [-1.46, 12.53, 30.76], [0.7, 11.81, 30.77], [5.71, 7.6, 30.63], [0.38, 14.45, 29.48], [5.35, 6.51, 28.2], [-3.05, 11.75, 28.2], [-0.37, 12.17, 28.2], [0.42, 14.44, 26.94], [-1.49, 12.54, 25.7], [0.73, 11.84, 25.7], [5.71, 7.61, 25.75], [0.43, 14.46, 24.45], [5.35, 6.64, 23.24], [-3.07, 11.92, 23.27], [-0.4, 12.27, 23.16], [-6.12, 6.33, 21.94], [-3.72, 9.75, 33.13], [-4.64, 6.98, 33.14], [-1.9, 7.61, 33.39], [-1.14, 9.89, 32.0], [-2.98, 7.96, 30.76], [-0.82, 7.24, 30.77], [-3.42, 10.65, 30.63], [-1.14, 9.89, 29.48], [-3.78, 9.55, 28.2], [-4.57, 7.18, 28.2], [-1.89, 7.6, 28.2], [-1.21, 9.92, 26.97], [-2.98, 8.02, 25.69], [-0.81, 7.2, 25.69], [-3.46, 10.68, 25.7], [-1.19, 9.93, 24.41], [-3.73, 9.66, 23.15], [-4.5, 7.1, 23.38], [-1.9, 7.61, 23.11], [-1.68, 10.06, 22.05]], "largest_force_eV_per_A": 0.057}, "notes_on_the_results": {"warnings": ["The joined cell has rearranged, moving an atom of V in V₃Sn by 1.2 Å, and another search could end elsewhere."]}, "run_times": ["structure search with the learned potential PET-MAD and D3 (164 atoms): 589 s on 16 vCPUs (AMD EPYC).", "r²SCAN+rVV10 relaxation of a slab in our DFT code, 7 runs (64 to 164 atoms): 38 to 1,778 s each on 16 vCPUs (AMD EPYC, Intel Xeon).", "r²SCAN+rVV10 single point of a slab in our DFT code, 3 runs (164 atoms): 470 to 610 s each on 60 vCPUs (Intel Xeon).", "r²SCAN+rVV10 single point of a slab in our DFT code, 4 runs (64 to 100 atoms): 26 to 282 s each on 16 vCPUs (AMD EPYC, Intel Xeon)."]}